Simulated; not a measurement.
{"formula": "RbPbClF2", "space_group": "Cmcm", "property": "electric field gradients and quadrupole couplings", "method": {"name": "r²SCAN", "program": "dft", "known_error": "In our tests on 74 crystals, 83 quadrupole couplings of various elements lay typically 10% from the measured ones, and within 25% four times in five, though small ones can be far off."}, "notes": ["The gradients are for atoms at rest. Vzz is the tensor's principal value of largest size. A coupling is the size of eQVzz/h, for the isotope's tabulated quadrupole moment Q (Stone, IAEA, INDC(NDS)-0833, 2021).", "Spin–orbit coupling is left out, which can move the gradients at and beside Pb. In our tests it moved some heavy elements' by next to nothing, and Bi's in Bi₂Se₃ by over half.", "We haven't compared a gradient at Pb with measurement, so the known error doesn't cover it.", "The remaining notes are on the crystal's structure and ground state.", "Without spin–orbit coupling, the gap in r²SCAN of a halide of Tl or Pb is typically about 10% too narrow.", "With spin–orbit coupling a gap in r²SCAN is usually too narrow, so it needn't be nearer the real one than the gap without."], "caution": "Some of these results are doubtful; see the notes after them.", "structure": {"cell": {"a": 6.081, "b": 13.311, "c": 5.716}, "sites": [["Rb", "4c", 0, 0.1243, 0.25], ["Pb", "4c", 0, 0.4028, 0.25], ["Cl", "4c", 0, 0.7474, 0.25], ["F", "8e", 0.2832, 0, 0]], "relaxed_in": "r²SCAN", "starting_structure": "a calculated one from the Open Quantum Materials Database"}, "values": {"sites": {"Rb": {"Vzz_1e21_V_per_m2": 1.45, "asymmetry": 0.82, "isotope": "87Rb", "quadrupole_coupling_size_MHz": 4.66, "highest_NQR_line_MHz": 2.58}, "Pb": {"Vzz_1e21_V_per_m2": -13.5, "asymmetry": 0.83}, "Cl": {"Vzz_1e21_V_per_m2": 0.049, "asymmetry": 0.69, "Vzz_axis": "along b", "isotope": "35Cl", "quadrupole_coupling_size_MHz": 0.097, "highest_NQR_line_MHz": 0.052}, "F": {"Vzz_1e21_V_per_m2": 5.41, "asymmetry": 0.62}}}, "ground_state": {"method": "r²SCAN", "program": "dft", "energy_above_hull_meV_per_atom": 11, "magnetic_order": "none"}, "notes_on_the_results": {"notes": ["By Löwdin's projections, Cl's p orbital along the axis of Vzz holds 1.90 electrons, and the two across it 1.90 each on average. These counts move charge from anions to cations, so they compare only between sites with like neighbours, and to about 0.03 electron. In our tests an imbalance of under 0.2 electron followed the gradient poorly.", "Where the asymmetry is near 1, Vzz's sign and axis say little."]}, "run_times": {"this_property": ["r²SCAN single point with electric field gradients (10 atoms, 160 k-points): 6 s on 4 vCPUs (AMD EPYC).", "r²SCAN single point (10 atoms, 160 k-points): 7 s on 4 vCPUs (AMD EPYC).", "Together these used 52 vCPU-seconds."]}}